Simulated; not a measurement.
{"formula": "Ca3Ni8Cu", "space_group": "R-3m", "property": "barrier to an atom's migration", "of": {"atom": "Ni", "mechanism": "interstitial", "path": "the easiest"}, "method": {"name": "r²SCAN in a supercell, on paths from nudged elastic bands in the learned potential PET-OMat", "program": "The DFT code, with UPET 0.3.1 and ASE 3.30 for the paths", "known_error": ""}, "notes": ["The barrier is the least energy, above the lowest form of one isolated interstitial, at which the hops that were found join into an endless path. The energy to make the interstitial, its binding to other defects, and zero-point motion are left out.", "The supercell has 48 atoms and repeats every 9.9 Å, with the crystal's lattice held. The interstitial is neutral, since the crystal is a metal.", "The potential's own figures, the hops' lengths and the size corrections come from structures that the learned potential PET-OMat relaxed and DFT didn't. The potential was trained on PBE.", "Each energy has its own size correction, for the strain between the defect and its periodic copies, which the potential finds in a cell of 288 atoms.", "An element's sites are numbered in the order in which the structure lists them.", "The search follows a limited number of forms and hops, and can miss a lower path.", "Fixed settings of the search for hops, unless a run says otherwise: BFGS relaxes the defect's forms to 0.015 eV/Å or for 150 steps, whichever comes first. Each hop is first relaxed halfway along, in up to 5 of the roomiest ways past the atoms in between. Only hops that may bear on a barrier, and a few more, get a band, by one of those ways. Another way gets one only if its middle lies below that band's top, so a lower way can be missed. A band starts with 5 to 9 images between its ends, and has springs of 1 eV/Å² and the improved tangent. FIRE moves it to 0.3 eV/Å or for 25 steps, and then, with its top image climbing and looser limits for the others, to 0.04 eV/Å or for 80 steps. A band that passes a resting place is split there. A top image that hasn't settled is then moved on its own, by BFGS. A hop is given up if its ends relax to other places, if over 0.12 eV/Å is left on its top image, or if an atom jumps over 2.2 Å between images. In a larger cell BFGS relaxes each form and saddle to 0.01 eV/Å or for 110 steps, with a saddle kept from moving along its unstable mode, or along its band if none is found. It counts as lost there if its fastest atom's distance to one of its 4 nearest neighbours changes by over 0.3 Å. Any band still running 120 minutes into the search is stopped, and so is any relaxation at 180 minutes.", "Fixed settings of the denser bands in PET-OMat: up to 12 hops that still have no saddle, and may decide the easiest path or the barrier that was asked for, get such bands from two starts, and keep the lower. Those have 7 to 35 images between their ends, whatever number the run has set, and springs of 5 eV/Å². FIRE moves them whole for up to 250 steps, and only then do their top images climb, by BFGS. They are given up 220 minutes into the search, and in this potential the search's other two limits on time are 180 minutes longer than usual.", "Fixed settings of DFT's correction of a hop: it takes up to 10 quasi-Newton steps, which start from the potential's force constants and move no atom over 0.2 Å. They end once the next is predicted to change the energy by under 0.02 eV, or 0.06 after the last that is allowed, and that change is added. A saddle whose first forces reach 0.15 eV/Å (rms) is also tested by a step off it, if any step is left.", "The remaining notes are on the crystal's structure and ground state.", "r²SCAN can give a metal moments that are too large, or that the real one lacks, and can choose the wrong order."], "caution": "Some of these results are doubtful; see the notes after them.", "structure": {"cell": {"a": 4.971, "c": 24.142}, "sites": [["Ca", "3a", 0, 0, 0], ["Ca", "6c", 0, 0, 0.1386], ["Ni", "6c", 0, 0, 0.3323], ["Ni", "18h", 0.1672, 0.8328, 0.2537], ["Cu", "3b", 0, 0, 0.5]], "relaxed_in": "r²SCAN", "starting_structure": "a calculated one from the Open Quantum Materials Database"}, "values": {"barrier_eV": 0.52, "path_crosses_the_crystal": "in the ab plane", "hops_calculated_in_DFT": [{"between": "form D and form C", "length_Å": 1.06, "saddle_above_the_lowest_form_eV": 0.44}, {"between": "form C and form C", "atoms_move_by_Å": [2.37, 1.12, 1.06], "saddle_above_the_lowest_form_eV": 0.52}, {"between": "form D and form D", "length_Å": 1.46, "direction": "along ⟨1 −1 0⟩", "saddle_above_the_lowest_form_eV": 0.53}, {"between": "form C and form C", "atoms_move_by_Å": [2.02, 1.06, 1.06], "saddle_above_the_lowest_form_eV": 0.55}, {"between": "form B and form C", "atoms_move_by_Å": [2.2, 2.12, 1.06], "saddle_above_the_lowest_form_eV": 0.55}, {"between": "form B and form D", "atoms_move_by_Å": [2.38, 2.12], "saddle_above_the_lowest_form_eV": 0.55}, {"between": "form B and form C", "atoms_move_by_Å": [2.49, 2.12, 1.12], "saddle_above_the_lowest_form_eV": 0.55}, {"between": "form C and form C", "atoms_move_by_Å": [1.29, 1.12, 1.06], "saddle_above_the_lowest_form_eV": 0.56}, {"between": "form D and form C", "atoms_move_by_Å": [1.47, 1.06], "saddle_above_the_lowest_form_eV": 0.57}], "energy_above_the_lowest_form_eV": {"form A": 0.0, "form D": 0.33, "form C": 0.44}, "neighbours_of_the_atom_that_moves_farthest": {"at_the_limiting_saddle": "1 Ca at 2.19 Å and 4 Ni at 2.19 to 2.33 Å", "nearest_other_atom_there": "Ni at 2.74 Å", "nearest_Ca_there_had_they_not_moved": "1.44 Å"}, "size_correction_in_the_barrier_eV": -0.1, "by_the_learned_potential_alone": {"barrier_eV": 0.56, "energies_along_the_limiting_hop_without_size_correction_eV": [0.48, 0.51, 0.54, 0.66, 0.52, 0.51, 0.48], "limiting_hop_bows_by_Å": 0.1}}, "ground_state": {"method": "r²SCAN", "program": "dft", "energy_above_hull_meV_per_atom": 3, "magnetic_order": "ferromagnetic", "kind_of_order_is_decided_in_this_method": false}, "notes_on_the_results": {"notes": ["As the potential relaxes it, without DFT, the interstitial can rest in several forms. Form A is at (0.00, 0.00, 0.06), with 2 Ca at 2.30 to 2.35 Å and 6 Ni at 2.48 Å. Form B, which is 0.20 eV higher, is at (0.00, 0.00, 0.19), with 3 Ni at 2.29 Å and 1 Ca at 2.35 Å (1 atom of Ca has moved 1.2 Å). Form C, which is 0.47 eV higher, is a pair of Ni atoms 2.12 Å apart, in place of one on a site of Ni1. Form D, which is 0.41 eV higher, is at (0.17, 0.34, 0.00), with 7 Ni at 2.11 to 2.44 Å and 1 Ca at 2.19 Å.", "The search found no way from form A onto the endless path that is as low as the path itself, whose forms lie about 0.2 eV or more above that one. That difference is part of the barrier, which therefore suits interstitials that have had time to settle among their forms. One that is already on the path moves more easily. For the lowest interstitial, 1 of the other forms and 2 of the other saddles, DFT's energy is that of a structure which the potential relaxed and DFT didn't, since DFT's forces on it were already small.", "The supercell's net moment is 11.1 μB with the interstitial at rest, and 11.2 at the saddle, where the moving Ni has 0.4. Each was started from one pattern of spins, and other states of the spins or orbitals, which weren't searched, could shift the barrier.", "On the potential's interstitial and saddle, r²SCAN found forces of 0.06 eV/Å (rms). Relaxing the saddle in r²SCAN moved atoms by up to 0.10 Å. That took 1 step for the saddle.", "Of 40 candidate hops, the potential has a finished band for 23. The search dropped 12 of the 40 beforehand, for lying over about 5 eV halfway or for sliding to another resting place. With no correction for the cell's size, it has the limiting hop's top at 0.66 eV. The lowest hops that this calculation left to the potential are one from form B to form C, in which 3 atoms move together, by 2.14, 2.14 and 1.06 Å, with its top at 0.67 eV; one from form B to form D, in which 2 atoms move together, by 2.37 and 2.14 Å, at 0.67 eV; one from form B to form C, in which 3 atoms move together, by 2.47, 2.12 and 1.06 Å, at 0.67 eV. Those with no finished band include one from form A to form B, of 3.06 Å along c, whose roughly relaxed middle lies at 0.64 eV.", "Joining hops into one network in all three directions takes 0.56 eV, by a calculation that rests partly on structures which only the potential relaxed.", "For such a defect a potential can be much farther from DFT than for a simple ion in a salt. To the potential this lattice is squeezed, with a mean pressure of 2.2 GPa, which can shift its own values. PET-OMat takes no spins as input, and learned mostly from parallel ones.", "In the supercell the potential has 0.66 eV for the saddle that limits its own easiest path, and on the same structures, with no atom moved, a second potential, MACE-MPA-0, has 0.67 eV.", "The remaining notes are on the crystal's structure and ground state.", "The magnetic order is undecided, since the lowest states are too close to rank with confidence."]}, "run_times": {"this_property": ["The learned potential PET-OMat, relaxations and nudged elastic bands for an interstitial's hops, then single points of the smaller cell in MACE-MPA-0 (49 atoms, at least 23 paths, minima and saddles relaxed again with 289 atoms): 38 min on 16 vCPUs (AMD EPYC).", "The learned potential PET-OMat, finite-difference Hessian to precondition DFT's steps, 12 runs (49 atoms): 20 to 42 s each on 4 vCPUs, summing to 5.7 min.", "r²SCAN single point, 20 runs (49 atoms, 108 k-points, spin-polarised): 90 s to 15 min each on 16 vCPUs, summing to 2.2 h.", "Together these used 45 vCPU-hours."]}}